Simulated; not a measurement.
{"formula": "CaMoO4", "space_group": "I4_1/a", "property": "the band gap as a Kohn–Sham gap plus an explicit derivative discontinuity", "method": {"name": "the GLLB-SC potential, starting from the crystal as relaxed in r²SCAN", "program": "GPAW 26.7.0", "run_in": "GLLB-SC", "in_general": "Kuisma and colleagues' potential (2010) models exact exchange, and jumps when an electron is added. It runs self-consistently on the ground state's structure, in any antiferromagnetic order, without spin–orbit coupling. Against measured gaps (Tran and Blaha's list, 2017), at measured cells, ours err by 0.35 eV without bias for 29 common s–p semiconductors. They average 0.8 eV too high for 19 wide-gap insulators, and 0.9 too low for four copper(I) compounds. GPAW gives the levels and the discontinuity, and our own scripts find the band edges. Any check in JDFTx uses pseudopotentials from an atomic solver of our own, since it can't read GPAW's files."}, "structure": {"origin_choice": 2, "cell": {"a": 5.226, "c": 11.383}, "sites": [["Ca", "4a", 0, 0.25, 0.125], ["Mo", "4b", 0, 0.25, 0.625], ["O", "16f", 0.1506, 0.0075, 0.7097]], "relaxed_in": "r²SCAN", "starting_structure": "a measured one from the Crystallography Open Database"}, "values": {"band_gap_in_GLLB-SC_in_eV": 5.54, "excess_of_the_least_direct_gap_over_the_band_gap_in_GLLB-SC_in_eV": 0}, "notes_on_the_results": {"notes": ["Band gap in GLLB-SC, by GPAW, on the structure that r²SCAN gave: 5.54 eV, direct, at Γ.", "The Kohn–Sham levels lie 4.25 eV apart, and the derivative discontinuity raises the empty ones by 1.29 eV.", "Band gap in r²SCAN itself, by our DFT code in the ground state: 3.80 eV, direct, at Γ."]}, "run_times": {"this_calculation": ["GPAW, GLLB-SC ground state and band-edge search (12 atoms, 75 k-points): 2.1 min on 16 vCPUs (AMD EPYC)."]}}